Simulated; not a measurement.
{"formula": "MoO3", "space_group": "Pc", "property": "surface energy and band edges", "of": {"face": "(0 1 0)", "termination": "O, with half a plane of O at 0.23 Å and O at 0.73 Å beneath it as cut"}, "method": {"name": "r²SCAN+rVV10 on a slab, with HSE06 for the band edges that are marked so", "program": "dft", "known_error": "In our tests on ten faces, ionisation energies were on average 0.4 eV off in HSE06 and 0.8 in r²SCAN, and up to 1.1 and 1.7 too low (MgO), and seven faces' affinities 0.3 and 0.4 eV off on average, and up to 0.9 and 1.2; the surface energy is untested."}, "notes": ["Layers, chains or molecules can stay where the learned potential left them, with forces under the limit, so the outer atoms' moves are unsure.", "The cut isn't flat, but goes round some atoms.", "The cut breaks 9.7 Mo–O (2.03 to 2.04 Å) bonds per nm², for the two new faces together.", "The slab is bare and stoichiometric. A learned potential (PET-OMat) chose its cut and starting positions, from which r²SCAN+rVV10 relaxed it, with its middle held. A reconstruction may have been missed.", "The remaining notes are on the crystal's structure and ground state.", "The gap in r²SCAN+rVV10 is typically 20 to 30% too narrow, by our tests."], "caution": "Some of these results are doubtful; see the notes after them.", "structure": {"cell": {"a": 8.363, "b": 4.878, "c": 5.328, "beta": 112.34}, "sites": [["Mo", "2a", 0, 0.23, 0], ["Mo", "2a", 0.4989, 0.2696, 0.2446], ["O", "2a", -0.024, 0.5398, 0.1695], ["O", "2a", 0.107, -0.0299, 0.8019], ["O", "2a", 0.2937, 0.39, 0.1203], ["O", "2a", 0.482, 0.0244, 0.9339], ["O", "2a", 0.6026, 0.5064, 1.0299], ["O", "2a", 0.8024, 0.0815, 0.8817]], "relaxed_in": "r²SCAN+rVV10", "starting_structure": "a calculated one from the Materials Project", "slab": {"atoms": 80, "thickness_A": 24.4, "surface_cell": {"a": 5.33, "b": 8.03, "gamma": 74.5}}}, "values": {"surface_energy_J_per_m2": 0.52, "ionisation_energy_eV": 9.08, "electron_affinity_eV": 7.51, "ionisation_energy_hse06_eV": 9.82, "electron_affinity_hse06_eV": 7.43, "gap_at_face_eV": 1.56, "tensile_surface_stress_averaged_over_directions_N_per_m": -1.7, "outer_atoms_move_out_from_slab_middle_A": {"O": -0.31}}, "measured": ["Measured on MoO3 (Pnma): electron affinity 6.4 eV.", "Measured on MoO3 (Pnma): ionisation energy 9.5 eV."], "ground_state": {"method": "r²SCAN+rVV10", "program": "dft", "energy_above_hull_meV_per_atom": 79, "magnetic_order": "none"}, "notes_on_the_results": {"notes": ["Relaxing moves O atoms by up to 1.5 Å, so the values are of a face that has rearranged, and may no longer end as it was cut.", "The remaining notes are on the crystal's structure and ground state.", "The crystal's relaxation moved far from the starting structure.", "The crystal lies 79 meV per atom above another structure of this formula, in space group P2_1/c.", "Another structure of this formula, a measured one (COD 9014987) in space group Pnma, lies 55 meV per atom below the crystal."]}, "run_times": {"this_property": ["The learned potential PET-OMat, first guess at the structure, which DFT may not use (16 atoms): 19 s on 4 vCPUs (AMD EPYC).", "The learned potential PET-OMat, screening and relaxations of candidate slabs, 2 runs (at most 128 atoms): 2.9 min (1 face) and 13 min (16 faces) on 16 vCPUs (AMD EPYC).", "r²SCAN+rVV10 single point, 8 runs: from 16 s (48 atoms, 6 k-points, cell with vacuum) to 2.0 min (48 atoms, 132 k-points, cell with vacuum) on 16 vCPUs (AMD EPYC), summing to 6.9 min.", "r²SCAN+rVV10 single point, 2 runs (16 atoms): 14 s (60 k-points) and 15 s (80 k-points) on 4 vCPUs (AMD EPYC).", "r²SCAN+rVV10 relaxation in a fixed cell, 2 runs (8 k-points, cell with vacuum, 11 steps): 43 s (48 atoms) and 60 s (80 atoms) on 16 vCPUs (AMD EPYC).", "r²SCAN+rVV10 single point with band energies (80 atoms, 12 k-points, bands at 29 k-points, cell with vacuum): 1.8 min on 16 vCPUs (AMD EPYC).", "r²SCAN+rVV10 single point with band energies, 2 runs (16 atoms, bands at 1 k-point): 11 s (48 k-points) and 12 s (36 k-points) on 4 vCPUs (AMD EPYC).", "HSE06 single point with band energies (16 atoms, 48 k-points, bands at 3 k-points): 31 s on 16 vCPUs (AMD EPYC).", "HSE06 single point (48 atoms, 6 k-points, cell with vacuum): 73 s on 16 vCPUs (AMD EPYC).", "Together these used 7.6 vCPU-hours.", "These runs were for 3 cuts of its faces together."]}}